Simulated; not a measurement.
{"series": "Sn on La's site in different crystals", "what_changes": "the host, in order of its band gap", "about": "These values are gathered from the members' own records, and the series may have further members that aren't given here. A pair of members is compared in the methods that have both. The methods disagree on it if two put it in opposite orders, each by more than any stated margin, and it's otherwise too close to tell if one is within that margin. Signs are counted likewise. A percentage is null where the mean size is within the margin. Agreement between methods doesn't show that they're right.", "quantities": [{"quantity": "the donor level, at which it stops being positive, in eV below the conduction-band bottom", "methods_and_checks": ["Each member is one guest atom in a supercell at one k-point, corrected for the cell's size, and usually by a larger cell in r²SCAN, which in narrow gaps has four. With VASP its structures were searched for in PBEsol and relaxed in r²SCAN, with rVV10 where that is named. The hybrids HSE06 and DD-RSH-CAM, in our DFT code, start mainly from those and from each other's, and r²SCAN's levels are set against HSE06's band edges, so the three aren't independent. Spin–orbit coupling is left out. Where an element has several sites, members may be on different ones. A value that isn't settled is left out, and the members' own records have further doubts. On 104 measured levels r²SCAN was 14% of the gap off on average, which passed our mark. It missed on 3d metals on a site and in Ge. On 105 measured levels HSE06 was 13% of the gap off on average, which passed our mark. It missed on 3d metals on a site, on interstitials and in Ge. On 98 measured levels DD-RSH-CAM was 16% of the gap off on average, which passed our mark. It missed on 3d metals on a site, on interstitials, in Ge, on single acceptors, on interstitial hydrogen and on 3d metals. The tests of the method as it's run here weren't blind: the calculation, and our rules for which values count, were refined after results on those cases had been seen, though nothing was fitted to them. In earlier blind tests against measurement, all three passed our mark on hydrogen and missed it on single donors, and r²SCAN passed it on 3d metals and missed it on single acceptors. A level in the gap is never negative, so the tally of signs says nothing here."], "members": [{"member": "La2O3 (Ia-3)", "note": "It is (+1/−1) in each method.", "r²SCAN": 1.65, "HSE06": 1.73, "DD-RSH-CAM": 2.05}, {"member": "La2O3 (P-3m1)", "note": "It is (+1/−1) in each method. It was also given starting structures that our other runs suggested, which other members may have lacked.", "r²SCAN": 2.39, "HSE06": 2.3, "DD-RSH-CAM": 2.52}, {"member": "LaAlO3 (R-3c)", "note": "It is (+1/−1) in each method.", "r²SCAN": 2.99, "HSE06": 3.08, "DD-RSH-CAM": 3.27}], "agreement": {"margin": 0.05, "all methods": {"on_each_member's_sign": {"agree": 3, "disagree": 0}, "on_each_pair's_order": {"agree": 3, "disagree": 0}}, "HSE06 against r²SCAN": {"on_each_member's_sign": {"agree": 3, "disagree": 0}, "on_each_pair's_order": {"agree": 3, "disagree": 0}, "mean_difference": 0.0267, "mean_absolute_difference_as_percent_of_the_mean_size": 3.7, "mean_absolute_difference_in_changes_between_members_as_percent_of_their_mean_size": 13.4}, "DD-RSH-CAM against r²SCAN": {"on_each_member's_sign": {"agree": 3, "disagree": 0}, "on_each_pair's_order": {"agree": 3, "disagree": 0}, "mean_difference": 0.27, "mean_absolute_difference_as_percent_of_the_mean_size": 11.5, "mean_absolute_difference_in_changes_between_members_as_percent_of_their_mean_size": 20.1}}}, {"quantity": "the acceptor level, at which it turns negative, in eV above the valence-band top", "methods_and_checks": ["Each member is one guest atom in a supercell at one k-point, corrected for the cell's size, and usually by a larger cell in r²SCAN, which in narrow gaps has four. With VASP its structures were searched for in PBEsol and relaxed in r²SCAN, with rVV10 where that is named. The hybrids HSE06 and DD-RSH-CAM, in our DFT code, start mainly from those and from each other's, and r²SCAN's levels are set against HSE06's band edges, so the three aren't independent. Spin–orbit coupling is left out. Where an element has several sites, members may be on different ones. A value that isn't settled is left out, and the members' own records have further doubts. On 104 measured levels r²SCAN was 14% of the gap off on average, which passed our mark. It missed on 3d metals on a site and in Ge. On 105 measured levels HSE06 was 13% of the gap off on average, which passed our mark. It missed on 3d metals on a site, on interstitials and in Ge. On 98 measured levels DD-RSH-CAM was 16% of the gap off on average, which passed our mark. It missed on 3d metals on a site, on interstitials, in Ge, on single acceptors, on interstitial hydrogen and on 3d metals. The tests of the method as it's run here weren't blind: the calculation, and our rules for which values count, were refined after results on those cases had been seen, though nothing was fitted to them. In earlier blind tests against measurement, all three passed our mark on hydrogen and missed it on single donors, and r²SCAN passed it on 3d metals and missed it on single acceptors. A level in the gap is never negative, so the tally of signs says nothing here."], "members": [{"member": "La2O3 (Ia-3)", "note": "It is (+1/−1) in each method.", "r²SCAN": 3.27, "HSE06": 3.22, "DD-RSH-CAM": 4.17}, {"member": "La2O3 (P-3m1)", "note": "It is (+1/−1) in each method. It was also given starting structures that our other runs suggested, which other members may have lacked.", "r²SCAN": 2.9, "HSE06": 2.93, "DD-RSH-CAM": 3.71}, {"member": "LaAlO3 (R-3c)", "note": "It is (+1/−1) in each method.", "r²SCAN": 2.33, "HSE06": 2.4, "DD-RSH-CAM": 3.15}], "agreement": {"margin": 0.05, "all methods": {"on_each_member's_sign": {"agree": 3, "disagree": 0}, "on_each_pair's_order": {"agree": 3, "disagree": 0}}, "HSE06 against r²SCAN": {"on_each_member's_sign": {"agree": 3, "disagree": 0}, "on_each_pair's_order": {"agree": 3, "disagree": 0}, "mean_difference": 0.0167, "mean_absolute_difference_as_percent_of_the_mean_size": 1.8, "mean_absolute_difference_in_changes_between_members_as_percent_of_their_mean_size": 12.8}, "DD-RSH-CAM against r²SCAN": {"on_each_member's_sign": {"agree": 3, "disagree": 0}, "on_each_pair's_order": {"agree": 3, "disagree": 0}, "mean_difference": 0.843, "mean_absolute_difference_as_percent_of_the_mean_size": 29.8, "mean_absolute_difference_in_changes_between_members_as_percent_of_their_mean_size": 9.6}}}, {"quantity": "formation energy from the elements at 0 K, with the Fermi level in mid-gap, in eV", "methods_and_checks": ["The guest comes from its element at 0 K, and any atom that it replaces returns to its own, so no compound limits their chemical potentials. The Fermi level is in the middle of HSE06's gap, and each method has its own lowest charge there. The elements have r²SCAN's structures and magnetic orders in each method, but for weak moments and moves worth under 0.05 eV, and any change that r²SCAN found in a larger supercell is added in each. Unless it's noted otherwise, the r²SCAN and rev-vdW-DF2 values are VASP's, shifted by our DFT code's difference from it on single points in r²SCAN. The HSE06 value comes from the same code and supercells as its levels, with no dispersion forces. The rev-vdW-DF2 value comes from single points in VASP on r²SCAN's structures and spins, at each charge within 0.5 eV of the lowest in r²SCAN. HSE06's and rev-vdW-DF2's formation energies haven't been checked against measurements."], "members": [{"member": "La2O3 (Ia-3)", "note": "HSE06's value rests on elemental La, and a hybrid is poorly suited to a metal with partly filled d bands.", "r²SCAN": 5.19, "HSE06": 5.37, "rev-vdW-DF2": 5.24}, {"member": "La2O3 (P-3m1)", "note": "HSE06's value rests on elemental La, and a hybrid is poorly suited to a metal with partly filled d bands. It was also given starting structures that our other runs suggested, which other members may have lacked.", "r²SCAN": 5.66, "HSE06": 5.63, "rev-vdW-DF2": 5.72}, {"member": "LaAlO3 (R-3c)", "note": "HSE06's value rests on elemental La, and a hybrid is poorly suited to a metal with partly filled d bands.", "r²SCAN": 7.36, "HSE06": 7.24, "rev-vdW-DF2": 6.53}], "agreement": {"margin": 0.1, "all methods": {"on_each_member's_sign": {"agree": 3, "disagree": 0}, "on_each_pair's_order": {"agree": 3, "disagree": 0}}, "HSE06 against r²SCAN": {"on_each_member's_sign": {"agree": 3, "disagree": 0}, "on_each_pair's_order": {"agree": 3, "disagree": 0}, "mean_difference": 0.01, "mean_absolute_difference_as_percent_of_the_mean_size": 1.8, "mean_absolute_difference_in_changes_between_members_as_percent_of_their_mean_size": 13.8}, "rev-vdW-DF2 against r²SCAN": {"on_each_member's_sign": {"agree": 3, "disagree": 0}, "on_each_pair's_order": {"agree": 3, "disagree": 0}, "mean_difference": -0.24, "mean_absolute_difference_as_percent_of_the_mean_size": 5.2, "mean_absolute_difference_in_changes_between_members_as_percent_of_their_mean_size": 41.0}}}]}